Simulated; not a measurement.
{"formula": "Ge3N4", "space_group": "P6_3/m", "property": "phonon spectrum", "method": {"name": "harmonic phonons by finite displacements in r²SCAN", "program": "The DFT code for the forces and phonopy 4.13 for the interpolation, with our own scripts for the force constants and sums", "known_error": "In our tests of r²SCAN on insulators without moments, the highest optical frequency at Γ, without any longitudinal shift, was typically 1.3% from the measured one (91 crystals) and the entropy at 298 K 1.2% (62), with nine in ten within about 6 and 4%, but one soft polar mode was 30% too low."}, "notes": ["The force constants are from frozen waves at 6 distinct wavevectors, on a superlattice that is at least 12 Å across.", "The LO–TO splitting is from Born charges and ε∞ found by perturbation theory with r²SCAN.", "The optical frequencies at Γ are without the shift of the longitudinal modes.", "The sums over the modes are given whether or not the crystal survives to each temperature, and leave out anharmonicity and thermal expansion.", "An instability between the calculated wavevectors could be missed, as could a weak one to a uniform strain.", "The Debye temperature is that of a Debye spectrum with the same mean frequency, and can lie far from the usual one, which rests on the sound waves.", "The dispersion's lines are in the reciprocal axes of the conventional cell, and run from Γ up to the wave that doubles the primitive cell. A point with * is interpolated, which is least sure for the lowest branches, and can make a real mode imaginary. At ζ = 0 the longitudinal modes have their shift for that direction.", "The remaining notes are on the crystal's structure and ground state.", "The gap in r²SCAN is typically 20 to 30% too narrow, by our tests."], "structure": {"cell": {"a": 8.044, "c": 3.08}, "sites": [["Ge", "6h", 0.1714, 0.4063, 0.25], ["N", "2c", "1/3", "2/3", 0.25], ["N", "6h", 0.3306, 0.3028, 0.25]], "relaxed_in": "r²SCAN", "starting_structure": "a calculated one from the Materials Project"}, "values": {"has_imaginary_modes": false, "highest_frequency_cm-1": 930, "optical_frequencies_at_gamma_cm-1": [113, 118, 118, 131, 131, 160, 172, 172, 173, 239, 246, 280, 280, 284, 284, 319, 321, 343, 343, 374, 380, 380, 448, 724, 742, 742, 755, 755, 761, 761, 773, 800, 812, 812, 900, 900, 901, 901, 916], "highest_longitudinal_frequency_at_gamma_cm-1": 930, "frequencies_at_zone_boundary_cm-1": {"M": [56, 73, 99, 110, 122, 145, 159, 163, 176, 176, 188, 193, 224, 230, 242, 242, 244, 252, 326, 336, 342, 346, 394, 413, 417, 427, 728, 734, 737, 759, 761, 762, 770, 807, 815, 823, 891, 894, 897, 900, 925, 928], "L": [146, 146, 163, 163, 198, 198, 212, 212, 235, 235, 269, 269, 291, 291, 298, 298, 340, 340, 359, 359, 383, 383, 397, 397, 441, 441, 761, 761, 768, 768, 800, 800, 813, 813, 835, 835, 850, 850, 858, 858, 862, 862], "A": [183, 183, 183, 183, 210, 210, 215, 215, 215, 215, 256, 256, 283, 283, 283, 283, 316, 316, 375, 375, 402, 402, 402, 402, 431, 431, 772, 772, 772, 772, 812, 812, 812, 812, 832, 832, 833, 833, 863, 863, 863, 863]}, "dispersion_cm-1": {"(ζ, 0, 0)": {"ζ = 0": [0, 0, 0, 113, 118, 118, 131, 131, 160, 172, 172, 173, 239, 246, 280, 284, 284, 294, 319, 321, 343, 374, 379, 380, 380, 448, 724, 742, 742, 755, 755, 761, 773, 800, 812, 812, 891, 900, 900, 901, 916, 930], "ζ = 1/4*": [37, 43, 88, 113, 119, 127, 137, 143, 162, 174, 176, 184, 240, 244, 245, 258, 271, 283, 315, 334, 347, 352, 383, 397, 403, 441, 725, 738, 739, 757, 759, 760, 772, 805, 814, 815, 890, 897, 900, 900, 921, 930], "ζ = 1/2": [56, 73, 99, 110, 122, 145, 159, 163, 176, 176, 188, 193, 224, 230, 242, 242, 244, 252, 326, 336, 342, 346, 394, 413, 417, 427, 728, 734, 737, 759, 761, 762, 770, 807, 815, 823, 891, 894, 897, 900, 925, 928]}, "(ζ, ζ, 0)": {"ζ = 0": [0, 0, 0, 113, 118, 118, 131, 131, 160, 172, 172, 173, 239, 246, 280, 284, 284, 294, 319, 321, 343, 374, 379, 380, 380, 448, 724, 742, 742, 755, 755, 761, 773, 800, 812, 812, 891, 900, 900, 901, 916, 930], "ζ = 1/3*": [79, 101, 107, 107, 122, 122, 168, 168, 180, 180, 181, 190, 208, 237, 243, 243, 258, 258, 291, 291, 378, 378, 394, 405, 405, 431, 729, 735, 735, 761, 761, 766, 770, 809, 809, 827, 891, 896, 896, 897, 926, 926], "ζ = 1/2": [56, 73, 99, 110, 122, 145, 159, 163, 176, 176, 188, 193, 224, 230, 242, 242, 244, 252, 326, 336, 342, 346, 394, 413, 417, 427, 728, 734, 737, 759, 761, 762, 770, 807, 815, 823, 891, 894, 897, 900, 925, 928]}, "(0, 0, ζ)": {"ζ = 0": [0, 0, 0, 113, 118, 118, 131, 131, 160, 172, 172, 173, 246, 267, 280, 280, 284, 284, 319, 321, 343, 343, 374, 380, 380, 448, 742, 742, 755, 755, 761, 761, 773, 800, 812, 812, 891, 900, 900, 901, 901, 916], "ζ = 1/4": [107, 107, 141, 145, 145, 186, 216, 216, 218, 236, 236, 250, 289, 289, 295, 295, 301, 301, 332, 332, 346, 360, 369, 369, 372, 429, 741, 741, 772, 772, 796, 802, 805, 805, 813, 813, 874, 884, 884, 886, 886, 888], "ζ = 1/2": [183, 183, 183, 183, 210, 210, 215, 215, 215, 215, 256, 256, 283, 283, 283, 283, 316, 316, 375, 375, 402, 402, 402, 402, 431, 431, 772, 772, 772, 772, 812, 812, 812, 812, 832, 832, 833, 833, 863, 863, 863, 863]}}, "density_of_states": {"bin_width_cm-1": 50, "percent_of_modes": [0, 2, 6, 10, 10, 11, 8, 10, 4, 0, 0, 0, 0, 0, 3, 12, 10, 12, 2]}, "mean_frequency_cm-1": 476, "mean_frequency_by_element_cm-1": {"Ge": 289, "N": 616}, "debye_temperature_of_the_mean_frequency_K": 913, "widest_gap_cm-1": 276, "branch_groups": [{"branches": 26, "range_cm-1": [0, 448], "kinetic_energy_percent": {"Ge": 65, "N": 35}}, {"branches": 16, "range_cm-1": [724, 930], "kinetic_energy_percent": {"N": 93}}], "zero_point_energy_meV_per_atom": 88.5, "vibrational_free_energy_meV_per_atom": {"50 K": 88, "100 K": 88, "200 K": 81, "298 K": 69, "600 K": -1, "1000 K": -145}, "vibrational_entropy_J_per_K_mol_atoms": {"50 K": 0.6, "100 K": 3.0, "200 K": 9.3, "298 K": 15.0, "600 K": 28.5, "1000 K": 40.2}, "isochoric_heat_capacity_J_per_K_mol_atoms": {"50 K": 1.6, "100 K": 6.0, "200 K": 12.3, "298 K": 16.3, "600 K": 21.8, "1000 K": 23.7}, "isochoric_specific_heat_at_298_K_J_per_g_K": 0.417, "mean_on_site_force_constant_N_per_m": {"Ge": 478, "N": 374}, "rms_displacement_along_one_axis_at_298_K_Å": {"Ge": 0.056, "N": 0.073}, "rms_displacement_along_one_axis_at_0_K_Å": {"Ge": 0.033, "N": 0.053}, "rms_displacement_by_axis_at_298_K_Å": {"Ge": {"c": 0.052, "perpendicular to c": 0.058}, "N": {"c": 0.066, "perpendicular to c": 0.077}}}, "measured": ["Measured on Ge3N4 (Fd-3m): highest zone-centre phonon 856 cm⁻¹ (powder, Raman spectroscopy).", "Measured on Ge3N4 (Fd-3m): highest zone-centre phonon 854 cm⁻¹ (polycrystal, Raman).", "Measured on Ge3N4 (phase not stated): standard entropy 167 J/(mol K) (298 K).", "Measured on Ge3N4 (phase not stated): standard entropy 155 J/(mol K).", "Measured on Ge3N4 (phase not stated): standard entropy 155 J/(mol K), or 22.1 J/(K·mol of atoms)."], "ground_state": {"method": "r²SCAN", "program": "dft", "energy_above_hull_meV_per_atom": 0, "magnetic_order": "none"}, "notes_on_the_results": {"notes": ["The zone's boundary is listed only where a wave doubles the cell. The softest mode there has 76% of its kinetic energy on Ge and 24% on N, and moves the atoms mostly perpendicular to c. N moves furthest."]}, "run_times": {"this_property": ["r²SCAN single point (14 atoms, 144 k-points): 10 s on 4 vCPUs (AMD EPYC).", "r²SCAN single point, 54 runs: from 7 s (14 atoms, 144 k-points) to 40 s (56 atoms, 36 k-points) on 16 vCPUs (AMD EPYC), summing to 18 min.", "r²SCAN DFPT permittivity and Born charges with their ground state (14 atoms, 144 k-points, further k-points of its own for the field's response): 13 s on 16 vCPUs (AMD EPYC).", "phonopy, phonon spectrum and thermal properties from given force constants (14 atoms): 11 s on 4 vCPUs (Intel Xeon).", "phonopy, phonon density of states from given force constants (14 atoms): 4 s on 4 vCPUs (AMD EPYC).", "phonopy, phonon dispersion from given force constants (14 atoms): 2 s on 4 vCPUs (AMD EPYC).", "Together these used 4.9 vCPU-hours."]}}